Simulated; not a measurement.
{"formula": "Au(SeO3)Br", "space_group": "P-1", "property": "relaxed structure and formation energy", "method": {"name": "r²SCAN+rVV10", "program": "dft", "known_error": "On layered crystals in our tests, it missed measured formation enthalpies by 0.08 eV per atom and volumes by 1.9% on average. Its competing phases and elements may have used any of our builds. Put on one zero, their energies agreed within 0.13 meV per atom in nine of ten, but about one magnetic run in fifty ended in another state."}, "notes": ["A learned potential took the relaxation's first steps, and DFT finished it. No distortion of lower symmetry was looked for, except any that an order of spins or orbitals brings, so the crystal may be unstable against one.", "The values with spin–orbit coupling rest on a further run, with no atom moved. All the others leave it out.", "The hull is built from a list of measured and predicted phases of these elements, in the same method. Most of those were relaxed by a learned potential and then loosely by DFT, which in a few left the potential's cell as it was.", "In our tests the cohesive energies of 22 transition metals missed by 0.4 eV per atom on average, and a compound carries its elements' errors in proportion.", "A label such as Au1 counts that element's sites, in the structure's order.", "The formation energy is relative to fcc Au, trigonal Se, solid Br₂ and O₂ molecules.", "Our list of phases has no other structure of this formula, so none was compared.", "In our tests on compounds of Rh, Ir, Pd, Pt or Au with oxygen or a halogen, the gap in r²SCAN+rVV10 was typically 30 to 50% narrower than HSE06's, which may itself be too wide."], "structure": {"cell": {"a": 4.237, "b": 9.807, "c": 10.668, "alpha": 82.11, "beta": 88.76, "gamma": 86.96}, "sites": [["Au", "1a", 0, 0, 0], ["Au", "1b", 0, 0, 0.5], ["Au", "2i", 0.007, 0.5843, 0.1813], ["Se", "2i", 0.2099, 0.7118, 0.899], ["Se", "2i", 0.3024, 0.1278, 0.7336], ["Br", "2i", 0.2906, 0.206, 0.4326], ["Br", "2i", 0.3554, 0.4938, 0.6514], ["O", "2i", 0.0273, 0.7686, 0.2385], ["O", "2i", 0.0774, 0.4006, 0.1238], ["O", "2i", 0.0842, 1.0028, 0.6829], ["O", "2i", 0.0918, 0.171, 0.0701], ["O", "2i", 0.3397, 0.6496, 0.0474], ["O", "2i", 0.3683, 0.0403, 0.8821]], "relaxed_in": "r²SCAN+rVV10", "before_relaxation": {"source": "a guess, made by putting other elements into another crystal's structure, and relaxing or resizing it with learned potentials", "space_group": "P-1", "cell": {"a": 4.452, "b": 9.874, "c": 10.887, "alpha": 83.62, "beta": 89.18, "gamma": 87.99}, "sites": [["Au", "1a", 0, 0, 0], ["Au", "1b", 0, 0, 0.5], ["Au", "2i", 0.0122, 0.5881, 0.1768], ["Se", "2i", 0.2012, 0.7107, 0.9014], ["Se", "2i", 0.2806, 0.1249, 0.7384], ["Br", "2i", 0.3016, 0.2002, 0.4447], ["Br", "2i", 0.3417, 0.4885, 0.6637], ["O", "2i", 0.0332, 0.7744, 0.2332], ["O", "2i", 0.0741, 0.4017, 0.1234], ["O", "2i", 0.0781, 0.9992, 0.6822], ["O", "2i", 0.0844, 0.1752, 0.0645], ["O", "2i", 0.3289, 0.6485, 0.0444], ["O", "2i", 0.3432, 0.0375, 0.882]]}}, "values": {"formation_energy_eV_per_atom": -0.491, "energy_above_hull_meV_per_atom": 0, "cohesive_energy_eV_per_atom": 3.25, "band_gap_eV": 1.24, "gap_is_direct": false, "least_direct_gap_eV": 1.4, "density_g_per_cm3": 6.12, "volume_Å3_per_atom": 18.27, "magnetic_order": "none", "formation_energy_with_spin_orbit_eV_per_atom": -0.501, "band_gap_with_spin_orbit_eV": 1.23, "least_direct_gap_with_spin_orbit_eV": 1.36, "dimensions_of_bonding": 2, "is_polar": false, "nearest_neighbours_Å": {"Se–O": 1.71, "Au–O": 1.99, "Au–Br": 2.4}, "neighbours": {"Au1": "4 O (2 at 1.99 and 2 at 2.00 Å) [AuO₄ square, angles 87 to 93°]", "Au2": "2 O at 2.00 Å (180° apart) and 2 Br at 2.44 Å [AuO₂Br₂ square, angles 87 to 93°]", "Au3": "3 O (2 at 1.99 and 1 at 2.05 Å) and 2 Br at 2.40 and 3.27 Å [AuO₃Br square, angles 86 to 95°; 3 more O at 3.19 to 3.36 Å]", "Se1 and Se2": "3 O at 1.71 to 1.73 Å [SeO₃ trigonal pyramid]", "Br1": "1 Au at 2.44 Å", "Br2": "2 Au at 2.40 and 3.27 Å (96° apart)", "O1, O2, O3, O4, O5 and O6": "1 Se at 1.71 to 1.73 Å and 1 Au at 1.99 to 2.05 Å (Se–O–Au 117 to 126°)"}, "shortest_distances_of_other_pairs_Å": {"Au–Se": 3.21}, "lowest_mixture_of_other_formulas": [{"formula": "Au2(Se2O5)(SeO3)2", "space_group": "C2/c", "share_of_atoms": 0.708, "formation_energy_eV_per_atom": -0.609, "structure_is_from": "the Materials Project"}, {"formula": "AuBr3", "space_group": "P2_1/c", "share_of_atoms": 0.222, "formation_energy_eV_per_atom": -0.172, "structure_is_from": "the Materials Project"}, {"formula": "Au2O3", "space_group": "Fdd2", "share_of_atoms": 0.069, "formation_energy_eV_per_atom": -0.173, "structure_is_from": "the Materials Project"}], "energy_above_that_mixture_meV_per_atom": -9}, "notes_on_the_results": {"notes": ["Through its 4 O, Au1 shares corners with 4 Se. Through its 2 Br and 2 O, Au2 shares corners with 2 Se. Through its 2 Br and 3 O, Au3 shares corners with 2 Au (Au–Br–Au 96°) and 3 Se. Through its 3 O, each Se shares corners with 3 Au.", "The strongest bonds, judged by their lengths, form layers, and the shortest contact between those is O–O at 2.77 Å.", "No moments survive from a start with parallel spins.", "The band gap is indirect, from Γ to the zone-boundary point k = (0.5, 0, 0.5). The least direct gap lies at Γ. Here k is in the reciprocal axes of the conventional cell."]}, "run_times": {"relaxation_and_ground_state": ["The learned potential PET-MAD, first guess at the structure, which DFT may not use (24 atoms): 23 s on 4 vCPUs (Intel Xeon).", "r²SCAN+rVV10 single point (24 atoms, 24 k-points, spin-polarised): 27 s on 16 vCPUs (Intel Xeon).", "r²SCAN+rVV10 single point (24 atoms, 16 k-points): 20 s on 4 vCPUs (Intel Xeon).", "r²SCAN+rVV10 relaxation, 2 runs (24 atoms): 47 s (96 k-points, 2 steps) and 56 s (24 k-points, 9 steps) on 16 vCPUs (Intel Xeon).", "r²SCAN+rVV10 single point with band energies, 2 runs (24 atoms, 24 k-points): 14 s (bands at 14 k-points) and 30 s (bands at 90 k-points) on 16 vCPUs (Intel Xeon).", "r²SCAN+rVV10+SOC single point with band energies (24 atoms, 16 k-points, bands at 13 k-points): 32 s on 16 vCPUs (Intel Xeon).", "Together these used 58 vCPU-minutes."]}}